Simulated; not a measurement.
{"formula": "TlCdMnCl5", "space_group": "C2/c", "property": "effective masses", "method": {"name": "r²SCAN+U+rVV10 without spin–orbit coupling or phonons, as the bare bands' conductivity masses, averaged over each edge's carriers at 300 K", "program": "The DFT code and BoltzTraP2 26.3.1"}, "notes": ["A carrier's mass is the harmonic mean over directions.", "The distance to the next band is the least at one k-point, among the states within 0.1 eV of the edge.", "The moments are held in their order, which a real crystal may have lost at 300 K. Another order, even of nearly the same energy, can halve or double a heavy mass.", "These masses can depend strongly on the U, and with the same U two codes differed by a quarter in one of our tests. Real carriers in such a crystal may hop as small polarons, which are left out.", "The remaining notes are on the crystal's structure and ground state.", "In our tests on five chlorides and bromides, the gap in r²SCAN with a U was up to 1.5 eV too narrow.", "r²SCAN+U+rVV10 can choose the wrong magnetic order, or give one to a crystal that really has none."], "caution": "Some of these results are doubtful; see the notes after them.", "structure": {"cell": {"a": 8.628, "b": 11.829, "c": 9.249, "beta": 110.88}, "sites": [["Tl", "4e", 0, 0.3471, 0.25], ["Cd", "4a", 0, 0, 0], ["Mn", "4e", 0, 0.6816, 0.25], ["Cl", "4e", 0, 0.0841, 0.25], ["Cl", "8f", 0.1198, 0.2035, 0.6088], ["Cl", "8f", 0.1866, 0.4295, 0.9525]], "relaxed_in": "r²SCAN+U+rVV10 (U = 1.7 eV on Mn)", "starting_structure": "a calculated one from the Alexandria database"}, "values": {"electron_mass_mₑ": 1.8, "electron_masses_by_direction_mₑ": {"at 8° from c": 0.86, "at 8° from the normal to the bc plane": 3.0, "along b": 4.6}, "electron_density_of_states_mass_mₑ": 2.4, "effective_density_of_conduction_states_at_300_K_per_cm3": 9.1e+19, "distance_to_the_next_conduction_band_of_its_spin_eV": 0.16, "hole_mass_mₑ": 3.5, "hole_masses_by_direction_mₑ": {"at 10° from the normal to the bc plane": 1.4, "at 10° from c": 12, "along b": 24}, "hole_density_of_states_mass_mₑ": 4.8, "effective_density_of_valence_states_at_300_K_per_cm3": 2.6e+20, "distance_to_the_next_valence_band_of_its_spin_eV": 0.0}, "ground_state": {"method": "r²SCAN+U+rVV10", "program": "dft", "energy_above_hull_meV_per_atom": 61, "magnetic_order": "antiferromagnetic"}, "notes_on_the_results": {"notes": ["The magnetic cell is twice as large as the crystal's primitive cell. That folds the bands, so the next band can be the same one, brought from another wavevector."], "on_the_method": {"known_error": "We have no test on magnets or on bands as narrow as its holes', whose masses depend strongly on the functional and the U, and whose real carriers often hop as small polarons."}}, "run_times": {"this_property": ["r²SCAN+U+rVV10 single point with band energies, 9 runs (32 atoms, 48 k-points, spin-polarised): from 50 s (bands at 1 k-point) to 7.3 min (bands at 257 k-points) on 16 vCPUs (Intel Xeon), summing to 38 min.", "BoltzTraP2, band interpolation and Boltzmann transport (32 atoms, 20 bands, 424 irreducible k-points): 11 s on 4 vCPUs (AMD EPYC).", "Together these used 10 vCPU-hours."]}}